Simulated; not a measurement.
{"formula": "CaYAgTe3", "space_group": "Cmcm", "property": "electric field gradients and quadrupole couplings", "method": {"name": "r²SCAN+rVV10", "program": "dft", "known_error": "In our tests on 74 crystals, 83 quadrupole couplings of various elements lay typically 10% from the measured ones, and within 25% four times in five, though small ones can be far off."}, "notes": ["The gradients are for atoms at rest. Vzz is the tensor's principal value of largest size. A coupling is the size of eQVzz/h, for the isotope's tabulated quadrupole moment Q (Stone, IAEA, INDC(NDS)-0833, 2021). A site's number counts its element's sites in the structure's order.", "Spin–orbit coupling is left out, which can move the gradients at and beside Te. In our tests it moved some heavy elements' by next to nothing, and Bi's in Bi₂Se₃ by over half.", "The remaining notes are on the crystal's structure and ground state.", "r²SCAN+rVV10 puts Cu's and Ag's filled d levels too high, so such a compound's gap is typically 0.6 to 1.1 eV too narrow, and can close.", "With spin–orbit coupling a gap in r²SCAN+rVV10 is usually too narrow, so it needn't be nearer the real one than the gap without."], "structure": {"cell": {"a": 4.303, "b": 14.41, "c": 11.321}, "sites": [["Ag", "4c", 0, 0.4754, 0.25], ["Ca", "4c", 0, 0.7655, 0.25], ["Y", "4a", 0, 0, 0], ["Te", "4c", 0, 0.099, 0.25], ["Te", "8f", 0, 0.3542, 0.0611]], "relaxed_in": "r²SCAN+rVV10", "starting_structure": "a calculated one from the Alexandria database"}, "values": {"sites": {"Ag": {"Vzz_1e21_V_per_m2": 2.74, "asymmetry": 0.15}, "Ca": {"Vzz_1e21_V_per_m2": -1.21, "asymmetry": 0.26, "Vzz_axis": "along a", "isotope": "43Ca", "quadrupole_coupling_size_MHz": 1.2, "highest_NQR_line_MHz": 0.254}, "Y": {"Vzz_1e21_V_per_m2": 2.59, "asymmetry": 0.5}, "Te1": {"Vzz_1e21_V_per_m2": -10.3, "asymmetry": 0.55}, "Te2": {"Vzz_1e21_V_per_m2": 13.7, "asymmetry": 0.19}}}, "ground_state": {"method": "r²SCAN+rVV10", "program": "dft", "energy_above_hull_meV_per_atom": 27, "magnetic_order": "none"}, "run_times": {"this_property": ["r²SCAN+rVV10 single point with electric field gradients (12 atoms, 108 k-points): 23 s on 4 vCPUs (AMD EPYC)."]}}